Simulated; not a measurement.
{"formula": "CdZn3Se4", "space_group": "P-4m2", "property": "Seebeck coefficient against doping and temperature", "of": {"carriers": "holes"}, "method": {"name": "Boltzmann equation at a constant relaxation time, on r²SCAN's bands with spin–orbit coupling and without rVV10", "program": "The DFT code and BoltzTraP2 26.3.1", "known_error": "In our only tests with gaps over 1 eV in r²SCAN, on three oxides and TiCoSb, whose gaps reach 2.2 eV, it fell short of all 14 measured coefficients, typically by a third. Our checks add no k-points between the lines that a note describes, so a value can occasionally be off by several times what they show, above all where many bands cross near an edge, as in a supercell."}, "notes": ["Each mass is that of one parabolic band with as many holes and the same conductivity or Seebeck coefficient.", "The values without an axis are for grains of all orientations side by side.", "While one sign of carrier conducts, the coefficient depends on how the relaxation time changes with energy, and not on its length. The second set of values has scattering in proportion to the density of states, which in doped crystals missed measurements by more, nearly always falling short, and sometimes had the wrong sign.", "The highest power factor is sought among the dopings of 10¹⁷ to 10²¹ per cm³ that give the coefficient the carriers' own sign, and leave the Fermi level within 0.5 eV of the gap.", "Doping only moves the Fermi level in the static crystal's bands, which is crude at 10²¹ per cm³. Phonon drag and polarons are left out, and whether the crystal can be so doped or so heated isn't calculated.", "The remaining notes are on the crystal's structure and ground state.", "The gap in r²SCAN+rVV10 is typically 20 to 30% too narrow, by our tests."], "structure": {"cell": {"a": 4.051, "c": 11.604}, "sites": [["Cd", "1a", 0, 0, 0], ["Zn", "1d", 0, 0, 0.5], ["Zn", "2f", 0.5, 0.5, 0.2616], ["Se", "2g", 0, 0.5, 0.1432], ["Se", "2g", 0, 0.5, 0.6192]], "relaxed_in": "r²SCAN+rVV10", "starting_structure": "a calculated one from the Alexandria database"}, "values": {"net_doping_per_cm3": [1e+18, 1e+19, 1e+20, 1e+21], "seebeck_coefficient_microvolt_per_K": {"300 K": [479, 292, 140, 40], "600 K": [606, 410, 224, 81], "900 K": [672, 474, 282, 122]}, "seebeck_coefficient_with_scattering_by_density_of_states_microvolt_per_K": {"300 K": [354, 175, 74, 22], "600 K": [499, 305, 140, 39], "900 K": [575, 380, 196, 64]}, "seebeck_coefficient_by_axis_microvolt_per_K": {"a": {"300 K": [472, 287, 141, 47], "600 K": [610, 414, 231, 91], "900 K": [680, 483, 291, 130]}, "c": {"300 K": [496, 305, 140, 16], "600 K": [597, 400, 210, 49], "900 K": [649, 451, 256, 92]}}, "conductivity_over_relaxation_time_1e18_per_ohm_m_s": {"300 K": [0.039, 0.37, 3.4, 25], "600 K": [0.033, 0.32, 3.1, 24], "900 K": [0.029, 0.29, 2.8, 23]}, "conductivity_over_relaxation_time_by_axis_1e18_per_ohm_m_s": {"a": {"300 K": [0.041, 0.39, 3.5, 29], "600 K": [0.034, 0.34, 3.3, 28], "900 K": [0.031, 0.31, 3.1, 27]}, "c": {"300 K": [0.033, 0.33, 3.2, 18], "600 K": [0.029, 0.29, 2.8, 16], "900 K": [0.024, 0.24, 2.2, 15]}}, "undoped_seebeck_coefficient_microvolt_per_K": {"900 K": -617}, "undoped_seebeck_coefficient_with_scattering_by_density_of_states_microvolt_per_K": {"900 K": -822}, "undoped_seebeck_coefficient_by_axis_microvolt_per_K": {"a": {"900 K": -596}, "c": {"900 K": -661}}, "undoped_conductivity_over_relaxation_time_1e18_per_ohm_m_s": {"900 K": 0.00051}, "undoped_conductivity_over_relaxation_time_by_axis_1e18_per_ohm_m_s": {"a": {"900 K": 0.00051}, "c": {"900 K": 0.00049}}, "undoped_carriers_of_each_sign_per_cm3": {"900 K": 2300000000000000.0}, "fermi_level_below_the_valence_band_top_eV": {"300 K": [-0.07, 0.0, 0.08, 0.27], "600 K": [-0.21, -0.09, 0.04, 0.26], "900 K": [-0.39, -0.21, -0.02, 0.24]}, "conductivity_mass_in_electron_masses": {"300 K": [0.73, 0.76, 0.82, 1.1], "600 K": [0.86, 0.87, 0.9, 1.2], "900 K": [0.98, 0.98, 1.0, 1.2]}, "seebeck_mass_in_electron_masses": {"300 K": [0.89, 0.96, 1.2, 1.3], "600 K": [1.2, 1.2, 1.3, 1.4], "900 K": [1.3, 1.3, 1.4, 1.5]}, "highest_power_factor_over_relaxation_time_1e10_W_per_m_K2_s": {"300 K": 7.0, "600 K": 19, "900 K": 34}, "doping_at_that_power_factor_per_cm3": {"300 K": 2e+20, "600 K": 3e+20, "900 K": 9e+20}, "seebeck_coefficient_at_that_power_factor_microvolt_per_K": {"300 K": 109, "600 K": 140, "900 K": 130}, "gap_of_these_bands_eV": 1.47}, "ground_state": {"method": "r²SCAN+rVV10", "program": "dft", "energy_above_hull_meV_per_atom": 10, "magnetic_order": "none"}, "notes_on_the_results": {"notes": ["The bands have a gap of 1.47 eV, against a gap of 1.59 eV without spin–orbit coupling.", "Within 0.3 eV of their top, the valence bands have maxima at Γ (one valley) and at Γ (one valley, 0.06 eV lower).", "The sums count the calculated bands' states within 1.2 eV of the band edges, with BoltzTraP2's limit on the Fermi function's argument (fd._FD_XMAX) set to 60. For the second set, our script finds the mean squared velocity at each energy in bins of 0.005 meV, on up to eight randomly shifted k-meshes.", "BoltzTraP2 interpolated the bands from 459 k-points that symmetry leaves distinct, and misses further points near the edges by about 1 meV. The crystal's lattice planes lie up to 11.6 Å apart, so each k-point near a band edge was put on a line of 16 across the zone, at right angles to those planes. As a check, the sums were repeated with lines of half as many, and with a Fourier series that is smoother from one line to the next, each time with other random shifts. That changes the given tables of Seebeck coefficients and conductivities by 3% or less, with a coefficient's size taken as at least 86 μV/K and at most 500.", "The undoped values hang on the gap, and the coefficient above all on the assumption that electrons and holes have the same relaxation time. At 900 K they hold only for a perfect crystal, since a real one's defects can outnumber so few carriers. At 300 and 600 K so few carriers cross the gap that they aren't given."]}, "run_times": {"this_property": ["r²SCAN single point, 2 runs (8 atoms): 9 s (50 k-points) and 14 s (196 k-points) on 4 vCPUs (AMD EPYC).", "r²SCAN single point with band energies, 2 runs (8 atoms, 50 k-points): 7 s (bands at 3 k-points) and 16 s (bands at 58 k-points) on 4 vCPUs (AMD EPYC).", "r²SCAN+SOC single point with band energies, 3 runs (8 atoms, 50 k-points): from 17 s (bands at 30 k-points) to 27 s (bands at 62 k-points) on 16 vCPUs (AMD EPYC), summing to 61 s.", "r²SCAN+SOC single point with band energies, 3 runs (8 atoms, 50 k-points): from 39 s (bands at 16 k-points) to 17 min (bands at 175 k-points) on 4 vCPUs, summing to 25 min.", "BoltzTraP2, band interpolation and Boltzmann transport, 3 runs (8 atoms, 12 bands): from 17 s (459 irreducible k-points) to 31 s (288 irreducible k-points) on 4 vCPUs (AMD EPYC), summing to 73 s.", "BoltzTraP2, band interpolation and search for valleys (8 atoms, 12 bands, 114 irreducible k-points): 9 s on 4 vCPUs (AMD EPYC).", "Together these used 2.1 vCPU-hours."]}}